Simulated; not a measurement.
{"formula": "Zr3PtGa3", "space_group": "C2/m", "property": "orbital make-up of the electronic states", "method": {"name": "r²SCAN, with Löwdin's projections of the states", "program": "our DFT code", "known_error": "In our tests on 61 crystals, our DFT code and VASP agreed within 0.05 eV on a centre and 1 point on a share nine times in ten, but another choice of orbitals often changes a share by 10 to 60% of itself, and typically moves a centre by 0.1 eV, or by 0.3 for an early metal's d and 0.7 for a metal's p."}, "notes": ["Our DFT code projects the states on free atoms' orbitals, made orthogonal by Löwdin's method, and our own script averages over energy, so counts and shares are approximate.", "A shell's centre is the mean energy of the middle 80% of its filled states, over all its element's atoms, and its marks are the means around their 10% and 90% points. Its count includes its share of the bonds, so a formally empty shell has one too.", "Energies are from the Fermi level, and states are counted down to −12 eV, or −17 for Zr 4d, Ga 4s and Ga 4p. A shell may have gaps between its marks, so its centre is a mean and needn't be a level. Weight in a distant band can pull a mark far out, and the centre too.", "Densities of states are of both spins, and are converged to about 5%, except beside narrow peaks and in dips. Those at the Fermi level are averaged over about 0.1 eV, so beside a steep edge they take in its tail.", "The rest of the states lies in shells that aren't named, such as most elements' outer s, or in no orbital, as between the atoms. Most metals' empty p shells aren't projected on, so their neighbours' counts and shares take in part of that weight.", "These states are calculated without spin–orbit coupling, which would split Pt 5d."], "structure": {"cell": {"a": 10.222, "b": 4.028, "c": 13.357, "beta": 108.81}, "sites": [["Zr", "4i", 0.0179, 0, 0.3744], ["Zr", "4i", 0.1091, 0, 0.9256], ["Zr", "4i", 0.2328, 0, 0.228], ["Pt", "4i", 0.2668, 0, 0.6176], ["Ga", "4i", 0.3701, 0, 0.462], ["Ga", "4i", 0.3864, 0, 0.9257], ["Ga", "4i", 0.4898, 0, 0.7753]], "relaxed_in": "r²SCAN", "starting_structure": "a calculated one from the Alexandria database"}, "values": {"filled_shells": {"Zr 4d": {"electrons_per_atom": 3.0, "centre_eV": -1.85, "lower_mark_eV": -5.6, "upper_mark_eV": -0.3}, "Pt 5d": {"electrons_per_atom": 8.8, "centre_eV": -4.04, "lower_mark_eV": -5.4, "upper_mark_eV": -2.4}, "Ga 4s": {"electrons_per_atom": 1.1, "centre_eV": -6.81, "lower_mark_eV": -9.0, "upper_mark_eV": -2.7}, "Ga 4p": {"electrons_per_atom": 2.4, "centre_eV": -2.68, "lower_mark_eV": -6.5, "upper_mark_eV": -0.7}}, "states_at_the_fermi_level_per_eV_per_atom": 0.47, "mean_states_per_eV_per_atom_in_ranges_from_the_fermi_level": {"−1.5 to 0 eV": 0.77, "−0.3 to 0 eV": 0.53, "0 to 0.3 eV": 0.6, "0 to 1.5 eV": 0.48}, "shares_at_the_fermi_level_percent": {"Zr 4d": 72, "Ga 4p": 16, "Pt 5d": 7, "Ga 4s": 1, "the rest": 5}, "states_at_the_fermi_level_per_eV_per_atom_of_its_element": {"Zr 4d": 0.79, "Pt 5d": 0.23, "Ga 4s": 0.012, "Ga 4p": 0.18}}, "ground_state": {"method": "r²SCAN", "program": "our DFT code", "energy_above_hull_meV_per_atom": 42, "magnetic_order": "none"}, "notes_on_the_results": {"notes": ["Within 1.5 eV of the Fermi level the density of states, per eV and atom and averaged over about 0.1 eV, is highest (0.89) at −1.20 eV. It stays above half of that from −2.23 to +0.53 eV, which reaches beyond those 1.5 eV. Within 1.5 eV of the Fermi level it is lowest (0.30) at +1.45 eV."]}, "run_times": {"this_property": ["Our DFT code, r²SCAN single point with density of states (14 atoms, 10×10×10 k-mesh, 18×18×18 k-mesh for the density of states): 4.3 min on 16 vCPUs (AMD EPYC)."]}}